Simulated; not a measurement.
{"material": "amorphous SiO₂/largely crystalline HfO₂ with an oxide layer of 75% Na and 25% Dy", "family": "dipole layers between amorphous silica and largely crystalline hafnia", "design": {"dopant": "Na", "codopant": "Dy", "share": 25}, "added_cations_1e14_per_cm2": {"Dy": 1.81, "Na": 5.44}, "method": "Learned potentials made this structure. NEP89 quenched the two films, and PET-MAD relaxed them, and then, with every mass set to 25 u, melted the middle of the stack at 5000 K, held it at 3200 K for 4.5 ps, cooled it to 1400 K in 9 ps and then to 100 K, and relaxed it. r²SCAN in our DFT code at 500 eV (PAW, Γ point, dipole correction) then relaxed it for up to 12 steps, towards 0.12 eV/Å. Atoms tagged 0 stayed where the potentials put them, and those tagged 2 moved as one body. The undoped stacks' and crystalline oxides' values were calculated beforehand in our DFT code, with the same PAW files. A threshold shift is the vacuum step of a blank, which is the same stack with a layer of HfO₂, less this stack's. The learned potential is poor for open 4f shells, so it melted Y in place of Dy, and only the DFT relaxation tells the two apart. There Dy is trivalent, with its 4f electrons held in the core, so their levels are left out of the gap.", "check_against_measurements": "This method missed its check: for six elements, differences between mean shifts were 0.32 V off, where 0.25 was allowed and predicting no change gives 0.44. That supports a large change's direction, and not its size. The other quantities are unchecked. Measured with Dy alone, in other stacks: about −0.25 V from a 1 nm cap, of which an unknown share reached the interface (Van Elshocht et al., Journal of Vacuum Science and Technology B 27, 209, 2009). No measured shift was compared for Na.", "limits": "There is no silicon channel, gate metal or fixed charge, and the layer was put at the interface by hand. The potentials have no explicit long-range electrostatics. PET-MAD's energies favour large dipoles more than r²SCAN's do, so it probably exaggerates differences between layers. The slab's free faces can set its gap. The melt's height is fixed by an assumed volume for each oxide, which the added thickness mostly repeats.", "note": "This is one small glass. Its step scatters from glass to glass by 0.6 to 1.2 V, depending on the layer, so only the mean of many is a prediction. A state's shares are as our DFT code divides it among the atoms, and another division would give other shares.", "caution": "Some of these results are doubtful; see the notes after them.", "zero_of_the_shifts": "The blank only adds HfO₂ to HfO₂, which should shift nothing, yet its vacuum step lies 0.26 ± 0.05 V from that of the stack with no layer, for an unknown cause. So the zero of these shifts is unsure by about that much, and those from the blank were mostly more negative than the measured ones.", "threshold_shift_of_all_cells_V": {"mean": -1.34, "standard_error": 0.082, "cells": 127, "mean_from_the_stack_with_no_layer": -1.087}, "r2SCAN": {"vacuum_step_hafnia_less_silica_eV": 0.716, "slab_gap_eV": 2.798, "highest_filled_state_shares": {"O": 0.96, "Si": 0.0, "Hf": 0.04, "Dy": 0.0, "Na": 0.0}, "lowest_empty_state_shares": {"O": 0.52, "Si": 0.1, "Hf": 0.0, "Dy": 0.33, "Na": 0.06}, "threshold_shift_V": -2.36, "largest_force_left_eV_per_angstrom": 0.171, "dopants": {"Dy": {"effective_coordination_number": 3.73, "oxygen_bond_angstrom": 2.161, "share_of_its_oxygens_on_Si": 0.5, "share_of_its_oxygens_on_Hf": 0.38}, "Na": {"effective_coordination_number": 3.98, "oxygen_bond_angstrom": 2.374, "share_of_its_oxygens_on_Si": 0.43, "share_of_its_oxygens_on_Hf": 0.62}}, "Si_O_Si_bridges": 45, "oxygens_on_one_Si": 6, "O_O_bonds": 0}, "structure_from_the_learned_potentials": {"cell_angstrom": [10.5, 10.5, 29.0], "elements": "O O O O O O Si Si Si O O O Si O Si Si Si Si O O O O O Si O O O Si O O Si O O O Si O O O Si O O Si O O O O O Si Si O Si O O O O O Si O O Si O Si O Si Si Si O O Si O O O O Hf Hf O Hf Hf O O Hf O O O Hf O O O O O O O Hf O Hf O O O O O Hf Hf O O O Hf Hf Hf O Hf O Hf O O O Hf O Hf O O O O O Hf O O O O O Hf O O Hf O Hf O O O Hf O O Hf Hf O Dy Na Na O Na O Dy Na Na O O Na O O", "tags": "11001100000011010001100001110101101101101100000100001011100001010101011112222112122221212122212121222122211211112112121221211112221211111111221211111111111111", "positions_angstrom": [[0.688, 5.676, 12.328], [3.093, 5.375, 10.948], [2.245, 6.961, 6.234], [9.739, 0.756, 5.447], [9.789, 1.453, 9.874], [7.693, 10.27, 9.894], [4.377, 3.445, 7.015], [8.325, 4.834, 6.796], [2.793, 5.748, 7.162], [3.972, 4.904, 6.383], [1.731, 2.239, 9.085], [9.006, 8.667, 5.775], [5.762, 9.704, 12.405], [4.233, 9.256, 12.923], [6.05, 4.673, 9.023], [8.668, 0.698, 10.776], [5.438, 9.182, 6.852], [8.047, 7.608, 6.572], [8.058, 1.578, 7.218], [0.234, 3.482, 13.641], [3.565, 7.892, 10.745], [2.16, 9.079, 7.985], [0.265, 2.458, 7.024], [9.608, 6.411, 8.806], [4.755, 3.789, 8.576], [6.984, 3.841, 10.065], [2.867, 6.945, 13.06], [0.721, 10.108, 11.532], [3.973, 8.956, 6.176], [8.738, 4.278, 12.1], [6.451, 1.424, 7.096], [7.893, 1.865, 11.608], [2.714, 4.22, 13.213], [10.213, 9.863, 7.654], [10.343, 4.262, 12.269], [0.498, 3.536, 10.976], [1.187, 9.284, 5.577], [5.441, 5.97, 9.833], [1.696, 3.678, 14.446], [9.506, 5.06, 7.908], [9.275, 6.297, 10.361], [2.332, 5.58, 12.4], [5.422, 9.258, 8.495], [1.712, 4.614, 7.634], [3.032, 2.526, 6.902], [6.487, 8.022, 6.445], [5.645, 2.652, 6.384], [3.88, 6.479, 9.983], [9.346, 2.083, 6.358], [3.34, 6.514, 8.475], [2.411, 8.58, 6.449], [6.914, 4.845, 7.642], [6.672, 8.435, 12.008], [8.411, 7.38, 8.181], [1.355, 1.096, 11.432], [0.614, 9.432, 10.102], [0.71, 2.104, 10.312], [0.404, 7.352, 8.578], [8.251, 6.157, 5.859], [1.647, 2.975, 7.656], [6.047, 0.08, 6.292], [3.104, 8.34, 12.266], [5.942, 1.275, 8.629], [7.409, 3.457, 11.585], [10.173, 9.781, 6.033], [6.066, 10.393, 9.505], [8.738, 3.546, 5.874], [5.361, 10.499, 10.954], [0.667, 8.96, 8.598], [6.201, 3.798, 12.566], [1.654, 9.138, 12.406], [2.181, 2.249, 14.978], [6.048, 1.299, 16.605], [2.047, 4.379, 22.02], [9.044, 4.373, 22.026], [0.296, 0.238, 21.729], [0.301, 6.963, 23.122], [7.321, 8.485, 19.352], [5.718, 9.632, 19.856], [7.299, 5.488, 21.742], [9.664, 10.472, 17.795], [7.299, 0.239, 21.736], [5.55, 5.819, 23.553], [0.28, 2.959, 21.538], [3.797, 1.71, 23.121], [10.38, 8.529, 17.689], [2.046, 0.57, 23.539], [3.863, 5.314, 18.352], [5.544, 3.007, 23.506], [1.841, 8.858, 19.44], [2.056, 8.263, 23.485], [3.815, 8.212, 21.533], [0.292, 1.711, 23.121], [3.117, 3.108, 17.536], [3.806, 6.965, 23.121], [8.784, 1.857, 18.533], [9.051, 8.26, 23.499], [0.668, 5.985, 18.666], [2.052, 5.823, 23.545], [2.039, 3.009, 23.488], [5.551, 9.624, 22.017], [0.051, 7.666, 19.459], [9.047, 0.565, 23.546], [3.8, 0.239, 21.727], [5.556, 8.261, 23.496], [7.403, 5.219, 19.194], [5.228, 0.109, 18.061], [5.55, 4.374, 22.029], [4.444, 8.791, 17.342], [3.979, 3.415, 19.348], [1.966, 3.867, 19.809], [4.67, 6.786, 17.237], [5.542, 0.564, 23.544], [5.01, 1.733, 19.173], [2.576, 7.058, 16.95], [7.295, 1.711, 23.128], [8.911, 0.805, 16.111], [9.046, 9.624, 22.019], [6.358, 0.121, 13.555], [9.054, 5.817, 23.55], [3.805, 2.96, 21.54], [0.499, 3.44, 17.446], [3.803, 5.487, 21.736], [1.789, 1.698, 16.958], [9.036, 4.212, 19.937], [5.396, 6.078, 15.603], [7.962, 3.31, 15.072], [9.038, 3.008, 23.504], [7.293, 2.958, 21.543], [2.049, 9.628, 22.013], [9.117, 9.488, 19.834], [0.297, 5.485, 21.736], [2.203, 9.016, 17.53], [0.701, 1.136, 18.707], [0.012, 2.953, 19.34], [5.714, 4.355, 19.933], [3.27, 0.4, 17.436], [7.386, 9.732, 17.797], [1.984, 5.06, 17.571], [6.296, 6.888, 18.512], [0.295, 8.21, 21.536], [7.303, 6.964, 23.128], [7.733, 2.345, 16.784], [7.305, 8.209, 21.538], [6.813, 5.005, 14.428], [8.521, 1.411, 13.906], [7.206, 9.73, 15.528], [8.264, 6.442, 13.864], [9.683, 4.912, 15.985], [8.639, 6.862, 19.511], [8.496, 7.384, 12.062], [7.122, 1.56, 19.949], [4.581, 1.096, 14.829], [0.973, 10.365, 16.511], [7.559, 4.305, 17.495], [4.208, 3.254, 11.484], [1.553, 4.852, 15.519], [9.583, 10.273, 11.901]]}, "structure_after_r2SCAN": {"cell_angstrom": [10.5, 10.5, 29.0], "elements": "O O O O O O Si Si Si O O O Si O Si Si Si Si O O O O O Si O O O Si O O Si O O O Si O O O Si O O Si O O O O O Si Si O Si O O O O O Si O O Si O Si O Si Si Si O O Si O O O O Hf Hf O Hf Hf O O Hf O O O Hf O O O O O O O Hf O Hf O O O O O Hf Hf O O O Hf Hf Hf O Hf O Hf O O O Hf O Hf O O O O O Hf O O O O O Hf O O Hf O Hf O O O Hf O O Hf Hf O Dy Na Na O Na O Dy Na Na O O Na O O", "tags": "11001100000011010001100001110101101101101100000100001011100001010101011112222112122221212122212121222122211211112112121221211112221211111111221211111111111111", "positions_angstrom": [[0.648, 5.567, 12.297], [3.077, 5.321, 10.933], [2.245, 6.961, 6.234], [9.739, 0.756, 5.447], [9.754, 1.396, 9.781], [7.65, 10.25, 9.888], [4.377, 3.445, 7.015], [8.325, 4.834, 6.796], [2.793, 5.748, 7.162], [3.972, 4.904, 6.383], [1.731, 2.239, 9.085], [9.006, 8.667, 5.775], [5.663, 9.58, 12.318], [4.136, 9.212, 12.91], [6.05, 4.673, 9.023], [8.648, 0.685, 10.737], [5.438, 9.182, 6.852], [8.047, 7.608, 6.572], [8.058, 1.578, 7.218], [0.147, 3.24, 13.401], [3.5, 7.852, 10.747], [2.16, 9.079, 7.985], [0.265, 2.458, 7.024], [9.608, 6.411, 8.806], [4.755, 3.789, 8.576], [6.974, 3.854, 10.064], [2.787, 6.864, 13.041], [0.667, 10.098, 11.534], [3.973, 8.956, 6.176], [8.664, 4.331, 12.033], [6.451, 1.424, 7.096], [7.866, 1.861, 11.546], [2.634, 4.058, 13.111], [10.213, 9.863, 7.654], [10.28, 4.189, 12.149], [0.354, 3.532, 10.79], [1.187, 9.284, 5.577], [5.434, 5.969, 9.839], [1.571, 3.399, 14.266], [9.506, 5.06, 7.908], [9.267, 6.267, 10.346], [2.283, 5.478, 12.388], [5.422, 9.258, 8.495], [1.712, 4.614, 7.634], [3.032, 2.526, 6.902], [6.487, 8.022, 6.445], [5.645, 2.652, 6.384], [3.852, 6.447, 9.999], [9.346, 2.083, 6.358], [3.34, 6.514, 8.475], [2.411, 8.58, 6.449], [6.914, 4.845, 7.642], [6.442, 8.244, 11.882], [8.411, 7.38, 8.181], [1.314, 1.09, 11.397], [0.604, 9.449, 10.085], [0.656, 2.063, 10.26], [0.404, 7.352, 8.578], [8.251, 6.157, 5.859], [1.647, 2.975, 7.656], [6.047, 0.08, 6.292], [3.009, 8.274, 12.269], [5.942, 1.275, 8.629], [7.355, 3.421, 11.598], [10.173, 9.781, 6.033], [6.042, 10.388, 9.507], [8.738, 3.546, 5.874], [5.272, 10.454, 10.914], [0.667, 8.96, 8.598], [6.143, 3.8, 12.547], [1.59, 9.106, 12.392], [2.031, 1.943, 14.735], [5.805, 0.881, 16.359], [1.784, 3.93, 21.753], [8.781, 3.924, 21.759], [0.032, -0.211, 21.461], [0.037, 6.514, 22.854], [7.055, 8.065, 19.099], [5.454, 9.216, 19.582], [7.035, 5.039, 21.474], [9.406, 10.058, 17.56], [7.035, -0.21, 21.468], [5.286, 5.37, 23.285], [0.016, 2.51, 21.27], [3.533, 1.261, 22.854], [10.203, 8.143, 17.436], [1.782, 0.121, 23.271], [3.578, 4.949, 18.211], [5.281, 2.558, 23.238], [1.583, 8.47, 19.222], [1.792, 7.814, 23.217], [3.551, 7.763, 21.266], [0.028, 1.262, 22.853], [2.875, 2.742, 17.294], [3.542, 6.516, 22.854], [8.512, 1.462, 18.266], [8.788, 7.811, 23.231], [0.323, 5.547, 18.423], [1.788, 5.374, 23.277], [1.776, 2.56, 23.22], [5.287, 9.175, 21.75], [-0.21, 7.259, 19.214], [8.784, 0.116, 23.279], [3.536, -0.21, 21.459], [5.292, 7.812, 23.229], [7.144, 4.811, 18.89], [4.96, -0.289, 17.82], [5.287, 3.925, 21.762], [4.15, 8.437, 17.056], [3.731, 3.008, 19.112], [1.689, 3.456, 19.537], [4.336, 6.431, 17.088], [5.278, 0.115, 23.277], [4.759, 1.332, 18.919], [2.266, 6.685, 16.811], [7.031, 1.262, 22.861], [8.655, 0.353, 15.88], [8.783, 9.175, 21.752], [6.352, -0.039, 13.422], [8.79, 5.368, 23.283], [3.541, 2.511, 21.273], [0.254, 3.031, 17.195], [3.539, 5.038, 21.469], [1.532, 1.336, 16.722], [8.74, 3.78, 19.641], [4.93, 5.66, 15.447], [7.82, 2.833, 14.817], [8.774, 2.559, 23.237], [7.029, 2.508, 21.276], [1.785, 9.179, 21.746], [8.874, 9.051, 19.558], [0.033, 5.036, 21.468], [1.921, 8.663, 17.308], [0.433, 0.736, 18.457], [-0.243, 2.548, 19.102], [5.49, 3.92, 19.64], [2.99, 0.037, 17.242], [7.162, 9.302, 17.547], [1.732, 4.675, 17.412], [6.016, 6.482, 18.28], [0.031, 7.761, 21.268], [7.039, 6.515, 22.86], [7.504, 1.893, 16.51], [7.041, 7.76, 21.271], [6.632, 4.647, 14.705], [8.468, 1.001, 13.747], [7.004, 9.278, 15.3], [7.932, 6.173, 14.001], [9.522, 4.644, 15.916], [8.378, 6.449, 19.204], [7.96, 6.777, 12.044], [6.862, 1.117, 19.691], [4.309, 0.717, 14.658], [0.718, 10.022, 16.228], [7.259, 4.013, 17.078], [4.161, 3.167, 11.568], [1.349, 4.538, 15.35], [9.553, 10.333, 11.873]]}, "notes_on_the_results": {"known_limit": "Where our DFT code holds a lanthanide's 4f shell in the core, it uses pslibrary's PAW files with an added f projector. That projector was set by agreement with VASP, so a repeat in VASP isn't wholly independent. "}, "run_times": ["melt and quench of 2 cells with the learned potential PET-MAD, 64 runs (158 atoms): 2,603 to 5,170 s each on 4 vCPUs (AMD EPYC, Intel Xeon).", "r²SCAN relaxation in our DFT code, 127 runs (158 atoms): 119 to 779 s each on 16 vCPUs (AMD EPYC, Intel Xeon).", "HSE06 single point in our DFT code, 4 runs (158 atoms): 431 to 1,361 s each on 16 vCPUs (AMD EPYC, Intel Xeon)."]}